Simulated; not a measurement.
{"formula": "K2Na2NbW3O12", "space_group": "Pmm2", "property": "electric field gradients and quadrupole couplings", "method": {"name": "r²SCAN+U (U = 3 eV on W)", "program": "dft", "known_error": "In our tests on 74 crystals, none a known magnet or with a U, 83 quadrupole couplings lay typically 10% from the measured ones, but small ones can be far off, and in four salts with nearly degenerate d orbitals Fe's Mössbauer splittings were mostly 1.6 to 3 times too large."}, "notes": ["The gradients are for atoms at rest. Vzz is the tensor's principal value of largest size. A coupling is the size of eQVzz/h, for the isotope's tabulated quadrupole moment Q (Stone, IAEA, INDC(NDS)-0833, 2021). A site's number counts its element's sites in the structure's order.", "Spin–orbit coupling is left out, which can move the gradients at and beside W. In our tests it moved some heavy elements' by next to nothing, and Bi's in Bi₂Se₃ by over half.", "We haven't compared a gradient at W2 with measurement, so the known error doesn't cover it.", "The gradients are those of the magnetic state, whose order, uneven filling of the orbitals or slight distortion can give a site a gradient or an asymmetry that the structure's symmetry forbids. Where it makes a site's atoms differ, the largest is given. An NQR line leaves out the hyperfine field of that order, which would split it.", "The remaining notes are on the crystal's structure and ground state.", "The magnetic orders were compared without spin–orbit coupling, which is strong on W, and can change which is lowest.", "r²SCAN+U can choose the wrong magnetic order, or give one to a crystal that really has none."], "caution": "Some of these results are doubtful; see the notes after them.", "structure": {"cell": {"a": 3.924, "b": 7.878, "c": 7.873}, "sites": [["K", "2g", 0, 0.2495, 0], ["Na", "2g", 0, 0.2435, 0.4931], ["Nb", "1c", 0.5, 0, 0.2508], ["W", "1c", 0.5, 0, 0.7464], ["W", "1d", 0.5, 0.5, 0.2525], ["W", "1d", 0.5, 0.5, 0.7466], ["O", "1a", 0, 0, 0.2553], ["O", "1a", 0, 0, 0.7444], ["O", "1b", 0, 0.5, 0.2546], ["O", "1b", 0, 0.5, 0.7453], ["O", "1c", 0.5, 0, 0.5005], ["O", "1c", 0.5, 0, 0.997], ["O", "1d", 0.5, 0.5, 0.0086], ["O", "1d", 0.5, 0.5, 0.4932], ["O", "2h", 0.5, 0.2429, 0.7442], ["O", "2h", 0.5, 0.2524, 0.2551]], "relaxed_in": "r²SCAN+U (U = 3 eV on W)", "starting_structure": "a calculated one from the Materials Project"}, "values": {"sites": {"K": {"Vzz_1e21_V_per_m2": 0.15, "asymmetry": 0.09, "isotope": "39K", "quadrupole_coupling_size_MHz": 0.222, "highest_NQR_line_MHz": 0.111}, "Na": {"Vzz_1e21_V_per_m2": 0.07, "asymmetry": 0.77, "Vzz_axis": "at 73° to its shortest bond (to O)", "isotope": "23Na", "quadrupole_coupling_size_MHz": 0.177, "highest_NQR_line_MHz": 0.097}, "Nb": {"Vzz_1e21_V_per_m2": -5.3, "asymmetry": 0.06, "isotope": "93Nb", "quadrupole_coupling_size_MHz": 41.0, "highest_NQR_line_MHz": 6.83}, "W1": {"Vzz_1e21_V_per_m2": null}, "W2": {"Vzz_1e21_V_per_m2": 8.05, "asymmetry": 0.05}, "W3": {"Vzz_1e21_V_per_m2": null}, "O1": {"Vzz_1e21_V_per_m2": null}, "O2": {"Vzz_1e21_V_per_m2": 4.5, "asymmetry": 0.28, "isotope": "17O", "quadrupole_coupling_size_MHz": 2.79, "highest_NQR_line_MHz": 0.824}, "O3": {"Vzz_1e21_V_per_m2": 4.47, "asymmetry": 0.35, "isotope": "17O", "quadrupole_coupling_size_MHz": 2.77, "highest_NQR_line_MHz": 0.812}, "O4": {"Vzz_1e21_V_per_m2": 2.72, "asymmetry": 0.06, "isotope": "17O", "quadrupole_coupling_size_MHz": 1.68, "highest_NQR_line_MHz": 0.504}, "O5": {"Vzz_1e21_V_per_m2": 2.65, "asymmetry": 0.02, "isotope": "17O", "quadrupole_coupling_size_MHz": 1.64, "highest_NQR_line_MHz": 0.493}, "O6": {"Vzz_1e21_V_per_m2": 3.01, "asymmetry": 0.02, "isotope": "17O", "quadrupole_coupling_size_MHz": 1.86, "highest_NQR_line_MHz": 0.558}, "O7": {"Vzz_1e21_V_per_m2": 4.02, "asymmetry": 0.13, "isotope": "17O", "quadrupole_coupling_size_MHz": 2.49, "highest_NQR_line_MHz": 0.743}, "O8": {"Vzz_1e21_V_per_m2": 3.39, "asymmetry": 0.25, "isotope": "17O", "quadrupole_coupling_size_MHz": 2.1, "highest_NQR_line_MHz": 0.621}, "O9": {"Vzz_1e21_V_per_m2": 3.76, "asymmetry": 0.16, "isotope": "17O", "quadrupole_coupling_size_MHz": 2.33, "highest_NQR_line_MHz": 0.695}, "O10": {"Vzz_1e21_V_per_m2": 2.85, "asymmetry": 0.05, "isotope": "17O", "quadrupole_coupling_size_MHz": 1.76, "highest_NQR_line_MHz": 0.529}}}, "ground_state": {"method": "r²SCAN+U", "program": "dft", "energy_above_hull_meV_per_atom": 16, "magnetic_order": "antiferromagnetic"}, "notes_on_the_results": {"notes": ["In 10²¹ V/m², Vzz comes out as +6.95 (asymmetry 0.07) at W1, −7.38 (asymmetry 0.27) at W3 and +0.29 (asymmetry 0.76) at O1. That isn't given as a value, since it changes much with the k-points.", "At Na, a coarser mesh of k-points changes the gradient by 9%.", "At K, Nb, W2, O2, O3, O4, O5, O6, O7, O8, O9 and O10, a coarser mesh of k-points may change the gradient by up to a quarter, or by 0.04 × 10²¹ V/m² where it is small.", "The remaining notes are on the crystal's structure and ground state.", "The lowest calculated mixture of competing phases rests on the fitted energy of W, with which that metal's compounds are usually off by 0.1 eV for each of its atoms, and seldom by over 0.3. Alloys and other metal-rich compounds of W are left out in r²SCAN+U, and one of them might lower the mixture.", "The electrons with a U may settle in several states, and this is the lowest that a search found in this cell.", "The ground state's Fermi level lies about 2.1 eV above a gap of about 0.6 eV, with 6 electrons between them for every 40 atoms.", "The crystal comes out as a metal with its U, which suits insulators: a U favours moments, and an order of charges or orbitals that would open a gap can be missed."]}, "run_times": {"this_property": ["r²SCAN+U single point with electric field gradients, 2 runs (40 atoms, spin-polarised): 4.0 min (200 k-points) and 7.9 min (112 k-points) on 16 vCPUs (Intel Xeon)."]}}